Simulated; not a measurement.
{"formula": "Mn6GeSi", "space_group": "P4/mmm", "property": "magnetocrystalline anisotropy and orbital moments", "method": {"name": "r²SCAN with spin–orbit coupling, in the projected form, by second variation, summed by tetrahedra, without the spins' canting", "program": "dft", "known_error": "On 20 ferromagnetic metals in our tests, given their measured structures and orders, it had the measured easy direction for 16 and the anisotropy constant within a factor of two for 10, but another order can reverse its sign. r²SCAN has no unique form for spins that can tilt. On 60 random magnets with small cells, in the DFT code but with smearing, older PAW data and coarser k-meshes, the spin–orbit part in its multicollinear form, which we trust less, differed from the projected form's by a median of 21%, and had the other sign for 6."}, "notes": ["These values belong to the calculated collinear order, which may well not be the real one, and another order would have others.", "The anisotropy field is 2K/M, the magnetic hardness is √(K/μ₀M²), and the bound on the energy product is for a coercivity as large as that field.", "The anisotropy is for 0 K, and includes the dipolar energy. We haven't tested the orbital moments against measurements.", "The remaining notes are on the crystal's structure and ground state.", "r²SCAN can give a metal moments that are too large, or that the real one lacks, and can choose the wrong order.", "r²SCAN's large moments on Mn made several metals' volumes over 5% too large in our tests."], "caution": "The crystal's structure or ground state is in some doubt; see the notes after the results.", "structure": {"cell": {"a": 3.724, "c": 7.17}, "sites": [["Mn", "1a", 0, 0, 0], ["Mn", "1d", 0.5, 0.5, 0.5], ["Mn", "4i", 0, 0.5, 0.2438], ["Ge", "1b", 0, 0, 0.5], ["Si", "1c", 0.5, 0.5, 0]], "relaxed_in": "r²SCAN", "starting_structure": "a calculated one from the Open Quantum Materials Database"}, "values": {"anisotropy_constant_MJ_per_m3": 1.66, "anisotropy_energy_meV_per_magnetic_atom": 0.17, "easy_axis": "c", "direction_is_clear_of_the_k_point_error": true, "anisotropy_field_T": 16, "magnetic_hardness_parameter": 5.52, "bound_on_the_energy_product_kJ_per_m3": 14, "spin_magnetisation_T": 0.26, "orbital_moments_μB": {"spins along c": {"Mn1": 0.011, "Mn2": 0.014, "Mn3": 0.016}, "spins along a": {"Mn1": 0.01, "Mn2": 0.011, "Mn3": 0.015}}}, "ground_state": {"method": "r²SCAN", "program": "dft", "energy_above_hull_meV_per_atom": 0, "magnetic_order": "ferrimagnetic"}, "notes_on_the_results": {"notes": ["In the calculated order, spins are opposed in all of the Mn1–Mn3 pairs at 2.55 Å and in all of the Mn2–Mn3 pairs at 2.62 Å. An element's sites are numbered as they come in the structure. The real crystal's pattern can be another.", "Spin–orbit coupling is added to the collinear state by second variation. In r²SCAN the spin moments within atomic spheres are Mn1 −3.38, Mn2 −3.56, Mn3 2.37, Ge −0.08, Si −0.08 μB.", "The easy axis is c. Spins at right angles to it, along a, cost 0.171 meV per magnetic atom more, so K = 1.66 MJ/m³, to within about 0.01 from the k-points and how they are summed.", "In meV per magnetic atom, the energy along a less that along c is made of +0.229 from spin–orbit coupling in second variation with smearing, +0.001 from removing the smearing and −0.059 from the dipolar fields between the atoms (without a sample's shape). Half the change in each element's spin–orbit energy is Mn +0.219, Ge +0.007, Si +0.001. That splits what two elements cause together equally between them, and would add up to the first part if second order were exact.", "Orbital moments are means over a site's atoms, projected on orthogonalised (Löwdin) atomic orbitals, in second variation, and positive where parallel to the atom's spin.", "The dipolar part is summed over the spin density of the run without spin–orbit coupling. It leaves out each atom's field on itself, taking an atom to be all the points that lie nearest to it. With touching spheres as the atoms, it would be −0.057 meV per magnetic atom, in place of −0.059.", "In its projected form, r²SCAN sees the spin density only along the direction that is being tested, so a tilt of the spins away from that direction has no exchange field. Symmetry lets the spins cant when they lie along some of these directions. The projected form leaves out the energy of that canting, which can exceed the whole anisotropy, and reverse its sign.", "The finest k-mesh has 3,456 points. The directions' energies are summed on it by tetrahedra, which have no smearing but converge more slowly with the k-mesh. The density, the spin and orbital moments and the elements' shares have a Gaussian smearing of 0.1 eV. The PAW data and the cutoff, of 528 eV, are the defaults of the DFT code.", "The remaining notes are on the crystal's structure and ground state.", "The crystal's relaxation moved far from the starting structure."]}, "run_times": {"this_property": ["r²SCAN single point (8 atoms, 432 k-points, spin-polarised): 28 s on 4 vCPUs (Intel Xeon).", "NumPy and SciPy, dipolar sum over the spin density: 6 s on 4 vCPUs (Intel Xeon).", "r²SCAN single point with force-theorem magnetic anisotropy, continued from the converged state (8 atoms, 432 k-points, 3,456-point k-mesh for the non-self-consistent bands, spin-polarised): 4.5 min on 4 vCPUs (Intel Xeon).", "Together these used 20 vCPU-minutes."]}}